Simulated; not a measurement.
{"formula": "Bi2ScAlO6", "space_group": "P2_1/c", "property": "Seebeck coefficient against doping and temperature", "of": {"carriers": "electrons"}, "method": {"name": "Boltzmann equation at a constant relaxation time, on HSE06's bands with spin–orbit coupling, as our own script fitted them to its levels and r²SCAN's", "program": "The DFT code and BoltzTraP2 26.3.1", "known_error": "In our only tests with gaps over 1 eV in r²SCAN, on three oxides and TiCoSb, whose gaps reach 2.2 eV, it fell short of all 14 measured coefficients, typically by a third."}, "notes": ["BoltzTraP2 interpolated the bands from 354 k-points that symmetry leaves distinct, and misses further points near the edges by about 2 meV.", "Each mass is that of one parabolic band with as many electrons and the same conductivity or Seebeck coefficient.", "The values without an axis are for grains of all orientations side by side. In so low a symmetry the axes are the conductivity's principal ones, which are found anew at each doping and temperature.", "While one sign of carrier conducts, the coefficient depends on how the relaxation time changes with energy, and not on its length. The second set of values has scattering in proportion to the density of states, which in doped crystals missed measurements by more, nearly always falling short, and sometimes had the wrong sign.", "Doping only moves the Fermi level in the static crystal's bands, which is crude at 10²¹ per cm³. Phonon drag and polarons are left out, and whether the crystal can be so doped or so heated isn't calculated.", "The remaining notes are on the crystal's structure and ground state.", "With spin–orbit coupling a gap in r²SCAN is usually too narrow, so it needn't be nearer the real one than the gap without."], "caution": "Some of these results are doubtful; see the notes after them.", "structure": {"cell": {"a": 5.446, "b": 5.612, "c": 9.506, "beta": 124.83}, "sites": [["Bi", "4e", 0.2433, 0.0428, 0.7508], ["Sc", "2a", 0, 0, 0], ["Al", "2d", 0.5, 0, 0.5], ["O", "4e", 0.1676, 0.1923, 0.4555], ["O", "4e", 0.2693, 0.7126, 0.456], ["O", "4e", 0.3513, 0.0238, 0.2615]], "relaxed_in": "r²SCAN", "starting_structure": "a calculated one from the Alexandria database"}, "values": {"net_doping_per_cm3": [1e+18, 1e+19, 1e+20, 1e+21], "seebeck_coefficient_microvolt_per_K": {"300 K": [-525, -334, -185, -101], "600 K": [-703, -506, -317, -158], "900 K": [-770, -572, -376, -190]}, "seebeck_coefficient_with_scattering_by_density_of_states_microvolt_per_K": {"300 K": [-416, -222, -55, -14], "600 K": [-557, -359, -172, -58], "900 K": [-647, -450, -257, -106]}, "seebeck_coefficient_by_axis_microvolt_per_K": {"best conducting": {"300 K": [-522, -330, -180, -90], "600 K": [-690, -493, -304, -146], "900 K": [-757, -559, -363, -180]}, "second": {"300 K": [-509, -316, -162, -124], "600 K": [-680, -483, -360, -183], "900 K": [-801, -603, -405, -211]}, "third": {"300 K": [-566, -375, -230, -93], "600 K": [-749, -552, -296, -147], "900 K": [-754, -556, -360, -180]}}, "conductivity_over_relaxation_time_1e18_per_ohm_m_s": {"300 K": [0.03, 0.29, 2.5, 16], "600 K": [0.019, 0.18, 1.8, 14], "900 K": [0.014, 0.14, 1.4, 13]}, "conductivity_over_relaxation_time_by_axis_1e18_per_ohm_m_s": {"best conducting": {"300 K": [0.045, 0.44, 3.7, 23], "600 K": [0.026, 0.26, 2.5, 19], "900 K": [0.019, 0.19, 1.9, 16]}, "second": {"300 K": [0.028, 0.28, 2.2, 14], "600 K": [0.015, 0.15, 1.5, 14], "900 K": [0.014, 0.14, 1.4, 13]}, "third": {"300 K": [0.016, 0.16, 1.5, 11], "600 K": [0.015, 0.15, 1.4, 10], "900 K": [0.011, 0.1, 1.0, 8.7]}}, "fermi_level_above_the_conduction_band_bottom_eV": {"300 K": [-0.08, -0.02, 0.05, 0.15], "600 K": [-0.27, -0.15, -0.02, 0.12], "900 K": [-0.48, -0.3, -0.12, 0.08]}, "conductivity_mass_in_electron_masses": {"300 K": [0.95, 0.97, 1.1, 1.7], "600 K": [1.5, 1.5, 1.6, 2.0], "900 K": [1.9, 2.0, 2.0, 2.2]}, "seebeck_mass_in_electron_masses": {"300 K": [1.3, 1.3, 1.8, 3.7], "600 K": [2.5, 2.6, 2.7, 3.3], "900 K": [2.8, 2.8, 2.9, 2.9]}, "highest_power_factor_over_relaxation_time_1e10_W_per_m_K2_s": {"300 K": 17, "600 K": 36, "900 K": 46}, "doping_at_that_power_factor_per_cm3": {"300 K": 1e+21, "600 K": 1e+21, "900 K": 1e+21}, "seebeck_coefficient_at_that_power_factor_microvolt_per_K": {"300 K": -101, "600 K": -158, "900 K": -190}, "gap_of_these_bands_eV": 3.14}, "ground_state": {"method": "r²SCAN", "program": "dft", "energy_above_hull_meV_per_atom": 65, "magnetic_order": "none"}, "notes_on_the_results": {"notes": ["The bands are r²SCAN's, corrected by a fit to HSE06's own levels at 38 k-points. Near the edges the fit misses a point that is left out of it by about 2 meV, on average.", "The bands have a gap of 3.14 eV, against a gap of 2.53 eV in r²SCAN with spin–orbit coupling.", "Within 0.3 eV of their bottom, the conduction bands have minima at Γ (one valley), at the zone-boundary point k = (0.5, 0, 0) (one valley, 0.07 eV higher) and at the zone-boundary point k = (0.5, 0, 0) (one valley, 0.20 eV higher). Here k is in the reciprocal axes of the conventional cell. Valleys with a barrier of under 15 meV between them count as one.", "The highest power factor is sought among the dopings of 10¹⁷ to 10²¹ per cm³ that give the coefficient the carriers' own sign, and leave the Fermi level within 0.5 eV of the gap. At 300, 600 and 900 K it is still rising at one of those limits.", "The remaining notes are on the crystal's structure and ground state.", "Without spin–orbit coupling, a wide gap in r²SCAN of an oxide of Bi is typically within about 10% of the measured edge of absorption."]}, "run_times": {"this_property": ["r²SCAN+SOC single point with band energies, 8 runs (20 atoms, 36 k-points): from 14 s (bands at 9 k-points) to 44 s (bands at 66 k-points) on 16 vCPUs, summing to 4.0 min.", "Gaussian-process model of a hybrid's correction to the bands, 3 runs: 1 to 2 s each on 4 vCPUs (Intel Xeon), summing to 4 s.", "HSE06+SOC single point with band energies, 3 runs (20 atoms, 18 k-points, light settings): from 1.7 min to 2.5 min (both of those: bands at 9 k-points) on 16 vCPUs (Intel Xeon), summing to 6.4 min.", "BoltzTraP2, band interpolation and Boltzmann transport (20 atoms, 8 bands, 354 irreducible k-points): 5 s on 4 vCPUs (Intel Xeon).", "BoltzTraP2, band interpolation and search for valleys (20 atoms, 8 bands, 354 irreducible k-points): 3 s on 4 vCPUs (Intel Xeon).", "Together these used 2.8 vCPU-hours."]}}